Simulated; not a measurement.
{"formula": "BaGaGeH", "space_group": "P3m1", "property": "band gap", "method": {"name": "HSE06, without phonons or spin–orbit coupling, but for the values that name the coupling", "program": "dft"}, "notes": ["In our tests on 16 gaps under 4 eV, HSE06 with the coupling was 0.2 eV narrower than measured on average, and it can be 1 eV narrower in an ionic crystal."], "values": {"band_gap_eV": 0.87, "gap_type": "direct", "valence_top_at": "A", "conduction_bottom_at": "A", "least_direct_gap_eV": 0.87, "band_gap_with_spin_orbit_eV": 0.8}, "structure": {"cell": {"a": 4.326, "c": 5.252}, "sites": [["Ba", "1a", 0, 0, 0], ["Ga", "1b", "1/3", "2/3", 0.4523], ["Ge", "1c", "2/3", "1/3", 0.5525], ["H", "1b", "1/3", "2/3", 0.1246]], "relaxed_in": "r²SCAN", "starting_structure": "a calculated one from the Materials Project"}, "ground_state": {"method": "r²SCAN", "program": "dft", "energy_above_hull_meV_per_atom": 0, "band_gap_eV": 0.57, "magnetic_order": "none"}, "notes_on_the_results": {"notes": ["The gap with spin–orbit coupling is HSE06's, less the 0.07 eV that the coupling takes from the gap in r²SCAN on this structure."], "on_the_method": {"known_error": "In our tests on 27 semiconductors to which it gave under 1 eV, HSE06 missed the measured gap by 0.2 eV on average."}}, "run_times": {"this_property": ["HSE06 single point with band energies (4 atoms, 240 k-points, bands at 3 k-points): 18 s on 16 vCPUs (AMD EPYC).", "r²SCAN+SOC single point with band energies (4 atoms, 240 k-points, with a search for the band edges over many further k-points): 12 s on 16 vCPUs (AMD EPYC).", "Together these used 8.0 vCPU-minutes.", "Of these, the runs added for a study of the band edges with spin–orbit coupling (methods run: r²SCAN+SOC) used 3.2 vCPU-minutes.", "A calculation may also rest on runs that weren't added for it."]}}